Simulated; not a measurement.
{"formula": "TiFeRhGe", "space_group": "F-43m", "property": "Bader charges", "method": {"name": "r²SCAN, with Bader's analysis of the density", "program": "our DFT code", "known_error": "In our tests on over 100 crystals, our DFT code's and VASP's mean charges of an element differed by 0.01 e in the median, and by about 0.3 e at most, in perchlorates, where our DFT code's match a calculation with all the electrons."}, "notes": ["A Bader charge is not an oxidation state: in a salt it's usually smaller, and in an alloy it also counts how the atoms share the space.", "Our own script averages the atoms' charges, and gives any maximum of the density on a bond between two like atoms of a non-metal or metalloid to those atoms.", "Electrons between the atoms, as in an electride, count as an atom's unless the density has a maximum there.", "The remaining notes are on the crystal's structure and ground state.", "r²SCAN puts the magnetic metals Cr, Fe and Co too low in energy beside many of their compounds, so one that has been made can seem unstable, most of all where that element is among its competing phases.", "r²SCAN can give a metal moments that are too large, or that the real one lacks, and can choose the wrong order."], "caution": "The crystal's structure or ground state is in some doubt; see the notes after the results.", "values": {"mean_charges_e": {"Ti": 1.39, "Fe": -0.13, "Rh": -1.06, "Ge": -0.2}, "mean_basin_volumes_Å3": {"Ti": 9.2, "Fe": 12.4, "Rh": 17.3, "Ge": 14.6}}, "structure": {"cell": {"a": 5.985}, "sites": [["Ti", "4a", 0, 0, 0], ["Fe", "4c", 0.25, 0.25, 0.25], ["Rh", "4d", 0.75, 0.75, 0.75], ["Ge", "4b", 0.5, 0.5, 0.5]], "relaxed_in": "r²SCAN", "starting_structure": "a calculated one from the Open Quantum Materials Database"}, "ground_state": {"method": "r²SCAN", "program": "our DFT code", "energy_above_hull_meV_per_atom": 74, "magnetic_order": "antiferromagnetic"}, "notes_on_the_results": {"notes": ["The remaining notes are on the crystal's structure and ground state.", "In its magnetic order, a distortion strains the crystal by up to 0.5%, which is averaged out in the structure that is given."]}, "run_times": {"this_property": ["Our DFT code, r²SCAN single point with Bader charges (8 atoms, 810 k-points, spin-polarised): 4.1 min on 4 vCPUs (Intel Xeon)."]}}